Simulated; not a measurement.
{"formula": "SrZnF4", "space_group": "I4_1/a", "property": "vacancy", "of": {"defect": "Zn vacancy", "charge": 0}, "method": {"name": "r²SCAN supercell, relaxed in a fixed cell", "program": "dft", "known_error": "In 25 pure metals the vacancy's energy was 0.3 eV from the measured one on average and up to 1.1 eV off, and five vacancies other than O's in compounds with a gap were 0.2 to 1.1 eV too low; no alloy or metallic compound was checked, and of magnetic compounds only two oxides, whose O vacancies were 0.3 and 0.9 eV too high."}, "notes": ["It is in a supercell of 60 atoms that repeats every 10.4 Å.", "In the compound the chemical potential of Zn is at most its element's, and wherever it is lower, the vacancy costs less by as much.", "Only the neutral defect was calculated, though in a crystal with a gap a charged one may cost less.", "The remaining notes are on the crystal's structure and ground state.", "The gap of a halide in r²SCAN is typically 25 to 35% too narrow, by our tests."], "caution": "Some of these results are doubtful; see the notes after them.", "structure": {"origin_choice": 2, "cell": {"a": 5.445, "c": 11.635}, "sites": [["Sr", "4a", 0, 0.25, 0.125], ["Zn", "4b", 0, 0.25, 0.625], ["F", "16f", 0.1638, -0.0036, 0.7103]], "relaxed_in": "r²SCAN", "starting_structure": "a measured one from the Crystallography Open Database"}, "values": {"formation_energy_with_its_atom_put_in_its_element_eV": 9.05, "the_same_with_no_atom_moved_eV": 10.27, "element_as": "hcp Zn (space group P6_3/mmc)", "change_of_net_moment_muB": 2.0}, "ground_state": {"method": "r²SCAN", "program": "dft", "energy_above_hull_meV_per_atom": 17, "magnetic_order": "none"}, "notes_on_the_results": {"notes": ["Relaxing moves the nearest atoms: 4 F by 0.43 Å outwards. The distances that shorten by 0.4 Å or more, to under 3.6 Å, are 4 F–Zn from 2.99 to 1.99 Å.", "The crystal's gap in r²SCAN is 5.91 eV, and the vacancy leaves 2.0 empty states about 0.3 eV above the valence band. Its filled levels lie up to about 0.3 eV above the valence band.", "Many real oxides, nitrides and halides trap a hole on one or two anions beside a cation's vacancy, and a functional without exact exchange tends to spread it. So such a vacancy's empty levels may lie much deeper in the gap, and nothing here shows that it is a shallow acceptor.", "A learned potential (PET-OMat) gave DFT its first guess. It also pushed the atoms around this vacancy to look for other minima, and the lowest that it reached in that way led DFT to a higher form. From the undistorted crystal, DFT reached the same energy. Two further starting structures for DFT had a new bond between two of the vacancy's anions. Those gave no clearly lower form. Also relaxed: the same site from a pushed guess, 0.38 eV higher (its largest move is F's 1.15 Å, its shortest new contact is F–F at 1.40 Å and its highest filled level lies about 0.7 eV above the valence band); the same site from a starting structure with bonded anions, 0.64 eV higher (its largest move is F's 1.05 Å, its shortest new contact is F–F at 1.39 Å and its highest filled level lies about 0.5 eV above the valence band)."]}, "run_times": {"this_property": ["The learned potential PET-OMat, relaxations of a supercell with a vacancy (59 atoms, 1 defect position): 53 s on 16 vCPUs (Intel Xeon).", "r²SCAN relaxation in a fixed cell, 8 runs (2×2×2 k-mesh): from 28 s (59 atoms, spin-polarised, 4 steps) to 72 s (59 atoms, 13 steps) on 16 vCPUs (Intel Xeon), summing to 5.7 min.", "r²SCAN single point, 16 runs (59 atoms, spin-polarised): from 13 s to 57 s (both of those: 2×2×2 k-mesh) on 16 vCPUs, summing to 9.2 min.", "r²SCAN single point, 2 runs (12 atoms): 9 s (40 k-points) and 17 s (135 k-points) on 4 vCPUs (Intel Xeon).", "Together these used 4.2 vCPU-hours.", "Its runs, timed or not, include those on the perfect crystal, but not any shared ones behind its element's energy."]}}